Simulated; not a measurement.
{"formula": "LaCu4GeP2", "space_group": "P4/nmm", "property": "electric field gradients and quadrupole couplings", "method": {"name": "r²SCAN", "program": "dft", "known_error": "In our tests on 74 crystals, 83 quadrupole couplings of various elements lay typically 10% from the measured ones, and within 25% four times in five, though small ones can be far off."}, "notes": ["The gradients are for atoms at rest. Vzz is the tensor's principal value of largest size. A coupling is the size of eQVzz/h, for the isotope's tabulated quadrupole moment Q (Stone, IAEA, INDC(NDS)-0833, 2021)."], "caution": "Some of these results are doubtful; see the notes after them.", "structure": {"origin_choice": 2, "cell": {"a": 5.781, "c": 7.553}, "sites": [["La", "2c", 0.25, 0.25, 0.0118], ["Cu", "8j", 0.014, 0.014, 0.6792], ["Ge", "2c", 0.25, 0.25, 0.4794], ["P", "4f", 0.75, 0.25, 0.1544]], "relaxed_in": "r²SCAN", "starting_structure": "a calculated one, made by putting other elements into a structure from the Materials Project or the Crystallography Open Database and relaxing it with the learned potential PET-OMat"}, "values": {"sites": {"La": {"Vzz_1e21_V_per_m2": -0.76, "asymmetry": 0.0, "isotope": "139La", "quadrupole_coupling_size_MHz": 3.77, "highest_NQR_line_MHz": 0.808}, "Cu": {"Vzz_1e21_V_per_m2": 0.99, "asymmetry": 0.43, "Vzz_axis": "at right angles to c", "isotope": "63Cu", "quadrupole_coupling_size_MHz": 5.29, "highest_NQR_line_MHz": 2.72}, "Ge": {"Vzz_1e21_V_per_m2": null}, "P": {"Vzz_1e21_V_per_m2": 8.56, "asymmetry": 0.17}}}, "ground_state": {"method": "r²SCAN", "program": "dft", "energy_above_hull_meV_per_atom": 57, "magnetic_order": "none"}, "notes_on_the_results": {"notes": ["In 10²¹ V/m², Vzz comes out as −0.42 (asymmetry 0.00) at Ge. That isn't given as a value, since it changes much with the k-points.", "At Cu, a coarser mesh of k-points changes the gradient by 9%.", "By Löwdin's projections, Cu's d orbitals hold 9.73 electrons, and dxy + dx²−y² − (dxz + dyz)/2 − dz² is −0.01, with z along the axis of Vzz. These counts move charge from anions to cations, so they compare only between sites with like neighbours, and to about 0.03 electron. A positive imbalance makes Vzz more positive, but uneven p orbitals, which aren't counted, often outweigh it.", "At La and P, a coarser mesh of k-points may change the gradient by up to a quarter, or by 0.04 × 10²¹ V/m² where it is small."]}, "run_times": {"this_property": ["r²SCAN single point with electric field gradients (16 atoms, 768 k-points): 19 s on 16 vCPUs (Intel Xeon).", "r²SCAN single point with electric field gradients (16 atoms, 360 k-points): 70 s on 4 vCPUs (Intel Xeon).", "r²SCAN single point (16 atoms, 360 k-points): 2.1 min on 4 vCPUs (Intel Xeon).", "Together these used 18 vCPU-minutes."]}}